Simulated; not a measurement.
{"formula": "MnFe3Ir12", "space_group": "P4/mmm", "property": "electric field gradients and quadrupole couplings", "method": {"name": "r²SCAN", "program": "dft", "known_error": "These runs use the DFT code's usual PAW data, as the ground state did."}, "notes": ["The gradients are for atoms at rest. Vzz is the tensor's principal value of largest size. A coupling is the size of eQVzz/h, for the isotope's tabulated quadrupole moment Q (Stone, IAEA, INDC(NDS)-0833, 2021). A site's number counts its element's sites in the structure's order.", "Spin–orbit coupling is left out, which can move the gradients at and beside Ir. In our tests it moved some heavy elements' by next to nothing, and Bi's in Bi₂Se₃ by over half.", "The remaining notes are on the crystal's structure and ground state.", "r²SCAN puts the magnetic metals Cr, Fe and Co too low in energy beside many of their compounds, so one that has been made can seem unstable, most of all where that element is among its competing phases.", "r²SCAN can give a metal moments that are too large, or that the real one lacks, and can choose the wrong order."], "caution": "Some of these results are doubtful; see the notes after them.", "structure": {"cell": {"a": 3.807, "c": 15.257}, "sites": [["Mn", "1a", 0, 0, 0], ["Fe", "1b", 0, 0, 0.5], ["Fe", "2g", 0, 0, 0.2504], ["Ir", "1c", 0.5, 0.5, 0], ["Ir", "1d", 0.5, 0.5, 0.5], ["Ir", "2h", 0.5, 0.5, 0.2504], ["Ir", "4i", 0, 0.5, 0.1254], ["Ir", "4i", 0, 0.5, 0.3751]], "relaxed_in": "r²SCAN", "starting_structure": "a calculated one from the Alexandria database"}, "values": {"sites": {"Mn": {"Vzz_1e21_V_per_m2": -1.43, "asymmetry": 0.14, "isotope": "55Mn", "quadrupole_coupling_size_MHz": 11.4, "highest_NQR_line_MHz": 3.41}, "Fe1": {"Vzz_1e21_V_per_m2": -0.36, "asymmetry": 0.39}, "Fe2": {"Vzz_1e21_V_per_m2": 0.09, "asymmetry": 0.88}, "Ir1": {"Vzz_1e21_V_per_m2": -4.76, "asymmetry": 0.02, "Vzz_axis": "along c", "isotope": "191Ir", "quadrupole_coupling_size_MHz": 93.9, "highest_NQR_line_MHz": 46.9}, "Ir2": {"Vzz_1e21_V_per_m2": -5.24, "asymmetry": 0.23, "Vzz_axis": "along c", "isotope": "191Ir", "quadrupole_coupling_size_MHz": 103, "highest_NQR_line_MHz": 52.1}, "Ir3": {"Vzz_1e21_V_per_m2": -5.54, "asymmetry": 0.0, "Vzz_axis": "along c", "isotope": "191Ir", "quadrupole_coupling_size_MHz": 109, "highest_NQR_line_MHz": 54.6}, "Ir4": {"Vzz_1e21_V_per_m2": -6.34, "asymmetry": 0.19, "Vzz_axis": "at right angles to c", "isotope": "191Ir", "quadrupole_coupling_size_MHz": 125, "highest_NQR_line_MHz": 62.9}, "Ir5": {"Vzz_1e21_V_per_m2": -5.76, "asymmetry": 0.09, "Vzz_axis": "at right angles to c", "isotope": "191Ir", "quadrupole_coupling_size_MHz": 114, "highest_NQR_line_MHz": 56.9}}}, "ground_state": {"method": "r²SCAN", "program": "dft", "energy_above_hull_meV_per_atom": 27, "magnetic_order": "antiferromagnetic", "kind_of_order_is_decided_in_this_method": false}, "notes_on_the_results": {"notes": ["By Löwdin's projections in the DFT code, Ir3's d orbitals hold 7.96 electrons, and dxy + dx²−y² − (dxz + dyz)/2 − dz² is +0.10, with z along the axis of Vzz; Ir4's d orbitals hold 7.96 electrons, and dxy + dx²−y² − (dxz + dyz)/2 − dz² is +0.10, with z along the axis of Vzz; Ir5's d orbitals hold 7.96 electrons, and dxy + dx²−y² − (dxz + dyz)/2 − dz² is +0.10, with z along the axis of Vzz. These counts move charge from anions to cations, so they compare only between sites with like neighbours, and to about 0.03 electron. A positive imbalance makes Vzz more positive, but uneven p orbitals, which aren't counted, often outweigh it.", "The gradient at Ir1, Ir2, Ir3, Ir4 and Ir5 is less sure than the known error says.", "At Mn, Fe1 and Fe2, a coarser mesh of k-points may change the gradient by up to a quarter, or by 0.04 × 10²¹ V/m² where it is small.", "The gradients are those of the magnetic state, whose order, uneven filling of the orbitals or slight distortion can give a site a gradient or an asymmetry that the structure's symmetry forbids. Where it makes a site's atoms differ, the largest is given. Vzz runs from −6.34 to −4.60 at Ir4 and from −5.76 to −4.26 at Ir5. An NQR line leaves out the hyperfine field of that order, which would split it.", "Where the asymmetry is near 1, Vzz's sign and axis say little.", "The remaining notes are on the crystal's structure and ground state.", "The magnetic order is undecided, since the lowest states are too close to rank with confidence.", "In its magnetic order, a distortion strains the crystal by up to 0.2%, which is averaged out in the structure that is given."]}, "run_times": {"this_property": ["r²SCAN single point with electric field gradients (32 atoms, 252 k-points, spin-polarised): 2.5 min on 16 vCPUs (Intel Xeon).", "r²SCAN single point with electric field gradients on a coarser k-mesh as a check (32 atoms, 112 k-points, spin-polarised): 83 s on 16 vCPUs (Intel Xeon).", "r²SCAN single point (32 atoms, 588 k-points, spin-polarised): 5.0 min on 16 vCPUs (AMD EPYC).", "Together these used 2.4 vCPU-hours."]}}